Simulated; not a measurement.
{"formula": "Li4PbMnO6", "space_group": "C2", "property": "relaxed structure and formation energy", "method": {"name": "r²SCAN+U (U = 1.7 eV on Mn)", "program": "our DFT code", "known_error": "On oxides and halides with a U in our tests, it missed measured formation enthalpies by 0.03 eV per atom and volumes by 1% on average. Its competing phases and elements may have used any of our builds. Put on one zero, their energies agreed within 0.13 meV per atom in nine of ten, but about one magnetic run in fifty ended in another state."}, "notes": ["A learned potential took the relaxation's first steps, and DFT finished it. No distortion of lower symmetry was looked for, except any that an order of spins or orbitals brings, so the crystal may be unstable against one.", "The values with spin–orbit coupling rest on a further run, with no atom moved and the spins started along c. All the others leave it out. In our tests on six compounds, our DFT code and VASP differed by 0.01 eV per atom on average in the coupling's effect on the formation energy.", "The hull is built from a list of measured and predicted phases of these elements, in the same method. Most of those were relaxed by a learned potential and then loosely by DFT, which in a few left the potential's cell as it was.", "The energies of the metals with a U, and of O₂, F₂ and Cl₂, each have a shift that is fitted to measured formation enthalpies.", "A label such as Li1 counts that element's sites, in the structure's order.", "The formation energy is relative to bcc Li, fcc Pb, Mn's fitted energy and O₂'s fitted energy.", "Our list of phases has no other structure of this formula, so none was compared.", "Its gap is called direct or indirect in the zone of the magnetic cell, which is twice as large as the crystal's primitive cell and folds its bands.", "In our tests on oxides, the gap in r²SCAN with a U missed measured ones by 0.5 eV on average, and was about as often too wide as too narrow.", "r²SCAN+U can choose the wrong magnetic order, or give one to a crystal that really has none."], "structure": {"cell": {"a": 5.204, "b": 9.197, "c": 5.115, "beta": 108.22}, "sites": [["Li", "2a", 0, 0, 0], ["Li", "2a", 0, 0.2888, 0], ["Li", "2a", 0, 0.671, 0], ["Li", "2b", 0, 0.8184, 0.5], ["Pb", "2b", 0, 0.4842, 0.5], ["Mn", "2b", 0, 0.1534, 0.5], ["O", "4c", 0.221, 0.0078, 0.733], ["O", "4c", 0.23, 0.1525, 0.2713], ["O", "4c", 0.2204, 0.3026, 0.7341]], "relaxed_in": "r²SCAN+U (U = 1.7 eV on Mn)", "before_relaxation": {"source": "a calculated one from the Open Quantum Materials Database", "space_group": "C2", "cell": {"a": 5.24, "b": 9.121, "c": 5.169, "beta": 109.48}, "sites": [["Li", "2a", 0, 0, 0], ["Li", "2a", 0, 0.3061, 0], ["Li", "2a", 0, 0.6742, 0], ["Li", "2b", 0, 0.8288, 0.5], ["Pb", "2b", 0, 0.4938, 0.5], ["Mn", "2b", 0, 0.1616, 0.5], ["O", "4c", 0.2257, 0.0132, 0.738], ["O", "4c", 0.2264, 0.1631, 0.2701], ["O", "4c", 0.2281, 0.3125, 0.7398]]}}, "values": {"formation_energy_eV_per_atom": -1.897, "energy_above_hull_meV_per_atom": 31, "band_gap_eV": 2.86, "gap_is_direct": false, "least_direct_gap_eV": 2.97, "density_g_per_cm3": 5.51, "volume_Å3_per_atom": 9.69, "magnetic_order": "antiferromagnetic", "kind_of_order_is_decided_in_this_method": true, "net_moment_μB_per_formula_unit": 0.0, "formation_energy_with_spin_orbit_eV_per_atom": -1.877, "band_gap_with_spin_orbit_eV": 2.84, "dimensions_of_bonding": 3, "is_polar": true, "nearest_neighbours_Å": {"Mn–O": 1.92, "Li–O": 1.97, "Pb–O": 2.16}, "neighbours": {"Li1 and Li2": "6 O (4 at 1.97 to 2.07 and 2 at 2.46 to 2.61 Å) [LiO₆ octahedron, uneven bonds, angles 79 to 101°]", "Li3 and Li4": "6 O at 2.05 to 2.27 Å [LiO₆ octahedron, uneven bonds, angles 77 to 108°]", "Pb": "6 O (4 at 2.16 and 2 at 2.17 Å) [PbO₆ octahedron, angles 78 to 96°]", "Mn": "6 O (4 at 1.92 and 2 at 1.94 Å) [MnO₆ octahedron]", "O1 and O3": "1 Mn at 1.92 to 1.94 Å, 4 Li (3 at 2.04 to 2.23 and 1 at 2.46 to 2.61 Å) and 1 Pb at 2.16 Å", "O2": "1 Mn at 1.92 Å, 4 Li at 1.97 to 2.27 Å and 1 Pb at 2.17 Å"}, "shortest_distances_of_other_pairs_Å": {"Li–Li": 2.66, "Li–Mn": 2.84, "Li–Pb": 3.02, "Pb–Mn": 3.03}, "lowest_mixture_of_other_formulas": [{"formula": "Li2MnO3", "space_group": "C2/m", "share_of_atoms": 0.5, "formation_energy_eV_per_atom": -2.198, "structure_is_from": "the Materials Project"}, {"formula": "Li2PbO3", "space_group": "C2/c", "share_of_atoms": 0.5, "formation_energy_eV_per_atom": -1.657, "structure_is_from": "the Materials Project"}], "energy_above_that_mixture_meV_per_atom": 31}, "notes_on_the_results": {"notes": ["Through their 6 O, Li1 to Li3 each share edges with 8 Li, 2 Pb and 2 Mn, and corners with 2 Li (Li–O–Li 170 to 172°), 2 Pb and 2 Mn. Through its 6 O, Li4 shares edges with 6 Li, 3 Pb and 3 Mn, and corners with 6 Li (Li–O–Li 170 to 172°). Through its 6 O, Pb shares edges with 9 Li and 3 Mn, and corners with 6 Li. Through its 6 O, Mn shares edges with 9 Li and 3 Pb, and corners with 6 Li.", "The relaxed crystal is itself among the listed phases, one from OQMD.", "Occupations of the d shells' natural orbitals, out of 1 for each spin, with U = 1.7 eV on Mn: Mn, majority 0.99 × 3, 0.50 × 2 and minority 0.33 × 2, 0.12 × 2, 0.11."]}, "run_times": {"relaxation_and_ground_state": ["The learned potential PET-OMat, first guess at the structure, which DFT may not use (12 atoms): 11 s on 4 vCPUs (AMD EPYC).", "Our DFT code, r²SCAN+U single point, 11 runs: from 14 s (12 atoms, 80 k-points, spin-polarised, light settings) to 1.9 min (24 atoms, 168 k-points, spin-polarised) on 4 vCPUs, summing to 6.0 min.", "Our DFT code, r²SCAN+U single point, 2 runs (24 atoms, spin-polarised, light settings): 5 s (40 k-points) and 7 s (48 k-points) on 16 vCPUs (AMD EPYC).", "Our DFT code, r²SCAN+U relaxation (12 atoms, 80 k-points, spin-polarised, 7 steps): 44 s on 4 vCPUs (Intel Xeon Platinum 8488C).", "Our DFT code, r²SCAN+U single point with band energies (24 atoms, 168 k-points, bands at 134 k-points, spin-polarised): 83 s on 16 vCPUs (Intel Xeon).", "Our DFT code, r²SCAN+U single point with band energies (24 atoms, 168 k-points, bands at 25 k-points, spin-polarised): 4 s on one H100 GPU.", "Our DFT code, r²SCAN+U single point with band energies (24 atoms, 30 k-points, bands at 13 k-points, spin-polarised): 41 s on 4 vCPUs (Intel Xeon 6975P-C).", "Our DFT code, r²SCAN+U+SOC single point with band energies (24 atoms, 30 k-points, bands at 13 k-points): 4 s on one H100 GPU.", "Together these used 56 vCPU-minutes and 8 s of an H100."]}}